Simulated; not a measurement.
{"formula": "U2Co2Al", "space_group": "P4/mbm", "property": "relaxed structure and formation energy", "method": {"name": "r²SCAN", "program": "dft", "known_error": "On compounds of Pa to Cm in our tests, with or without rVV10, it missed over 50 measured formation enthalpies by 0.07 to 0.08 eV per atom and 147 volumes by 2.2% on average."}, "notes": ["A learned potential took the relaxation's first steps, and DFT finished it. No distortion of lower symmetry was looked for, except any that an order of spins or orbitals brings, so the crystal may be unstable against one.", "The values with spin–orbit coupling rest on a further run, with no atom moved and the spins started along c. All the others leave it out. With Pa to Cm we haven't tested the coupling's effect on the formation energy against measurement, and it can differ much between functionals and between programs.", "The hull is built from a list of measured and predicted phases of these elements, in the same method. Most of those were relaxed by a learned potential and then loosely by DFT, which in a few left the potential's cell as it was.", "In our tests the cohesive energies of 22 transition metals missed by 0.4 eV per atom on average, and a compound carries its elements' errors in proportion.", "In our tests the cohesive energies of Th to Cm missed by up to 1 eV per atom.", "The states at the Fermi level are averaged over about 0.1 eV.", "Our list of phases has no other structure of this formula, so none was compared.", "r²SCAN puts the magnetic metals Cr, Fe and Co too low in energy beside many of their compounds, so one that has been made can seem unstable, most of all where that element is among its competing phases. In our tests, the formation energies of CoSb, Co₂P, Zr₂Co, HfCo₂, FeGe, FeSi and Cr₃Si lay about 0.1 to 0.2 eV per atom above measured ones, but those of Pt's alloys with Cr or Fe (CrPt₃, FePt, FePt₃ and Fe₃Pt) lay about as far below.", "A partly filled 5f shell has several states in r²SCAN, and a calculation can end in one that is up to 0.1 eV per atom above the lowest, with another gap and another ranking of the magnetic orders. In our tests, r²SCAN's volumes for metals with moments on uranium ran from 4% too small to 7% too large.", "The moments on uranium are the spins alone, without the orbital moment, which opposes the spin and is usually as large or larger. The real moments on uranium, and their order, may be quite different, and in many such metals they vanish.", "Uranium has no stable isotope, so this crystal is radioactive.", "DFT can miss strong correlation in the 5f bands of uranium, so the real states at the Fermi level may be quite different.", "r²SCAN can give a metal moments that are too large, or that the real one lacks, and can choose the wrong order."], "caution": "Some of these results are doubtful; see the notes after them.", "values": {"formation_energy_eV_per_atom": -0.148, "energy_above_hull_meV_per_atom": 118, "cohesive_energy_eV_per_atom": 4.94, "band_gap_eV": 0.0, "states_at_fermi_level_per_eV_per_atom": 0.82, "unenhanced_sommerfeld_coefficient_mJ_per_K2_per_mol_of_atoms": 1.94, "density_g_per_cm3": 12.0, "volume_Å3_per_atom": 17.18, "magnetic_order": "ferrimagnetic", "kind_of_order_is_decided_in_this_method": true, "net_moment_μB_per_formula_unit": 3.08, "formation_energy_with_spin_orbit_eV_per_atom": -0.219, "band_gap_with_spin_orbit_eV": 0.0, "states_at_fermi_level_with_spin_orbit_per_eV_per_atom": 1.12, "dimensions_of_bonding": 3, "is_polar": false, "nearest_neighbours_Å": {"U–Co": 2.59, "Co–Al": 2.66}, "neighbours": {"U": "6 Co (2 at 2.59 and 4 at 2.80 Å), 4 Al at 3.14 Å and 1 U at 3.26 Å", "Co": "6 U (2 at 2.59 and 4 at 2.80 Å), 2 Al at 2.66 Å and 1 Co at 2.80 Å", "Al": "4 Co at 2.66 Å and 8 U at 3.14 Å"}, "shortest_distances_of_other_pairs_Å": {"Al–Al": 3.58}, "lowest_mixture_of_other_formulas": [{"formula": "CoAl", "space_group": "Pm-3m", "share_of_atoms": 0.4, "formation_energy_eV_per_atom": -0.537, "structure_is_from": "the Materials Project"}, {"formula": "UCo", "space_group": "I2_13", "share_of_atoms": 0.4, "formation_energy_eV_per_atom": -0.128, "structure_is_from": "the Materials Project"}, {"formula": "U", "share_of_atoms": 0.2}], "energy_above_that_mixture_meV_per_atom": 118}, "measured": ["Measured: density 11.85 g/cm³ (U3Si2 type, X-ray density)."], "structure": {"cell": {"a": 6.923, "c": 3.584}, "sites": [["U", "4g", 0.1665, 0.6665, 0], ["Co", "4h", 0.3572, 0.8572, 0.5], ["Al", "2b", 0, 0, 0.5]], "relaxed_in": "r²SCAN", "before_relaxation": {"source": "a calculated one from the Materials Project", "space_group": "P4/mbm", "cell": {"a": 7.087, "c": 3.395}, "sites": [["U", "4g", 0.1717, 0.6717, 0], ["Co", "4h", 0.3628, 0.8628, 0.5], ["Al", "2b", 0, 0, 0.5]]}}, "notes_on_the_results": {"notes": ["The formation energy is relative to α-U, ferromagnetic fcc Co (lower in r²SCAN than its usual form) and fcc Al.", "Spin–orbit coupling's change in the states at the Fermi level is so large that it may come from a sharp peak in the density of states, and is then unreliable."]}, "run_times": {"relaxation_and_ground_state": ["r²SCAN single point, 41 runs (10 atoms): from 23 s (252 k-points, light settings) to 6.8 min (252 k-points, spin-polarised, light settings) on 4 vCPUs (AMD EPYC), summing to 1.7 h.", "r²SCAN single point, 36 runs (spin-polarised): from 29 s (20 atoms, 126 k-points, light settings) to 4.2 min (10 atoms, 252 k-points, light settings) on 16 vCPUs, summing to 71 min.", "r²SCAN relaxation (10 atoms, 216 k-points, 6 steps): 83 s on 4 vCPUs (AMD EPYC).", "r²SCAN relaxation, 6 runs (spin-polarised): from 45 s (10 atoms, 216 k-points, 2 steps) to 19 min (10 atoms, 216 k-points, 8 steps) on 16 vCPUs (AMD EPYC), summing to 42 min.", "r²SCAN relaxation, with its SCF unconverged (10 atoms, 216 k-points, spin-polarised): 6.2 min on 16 vCPUs (Intel Xeon).", "r²SCAN single point with band energies (10 atoms, 512 k-points, bands at 138 k-points, spin-polarised): 55 s on 16 vCPUs (AMD EPYC).", "r²SCAN single point with density of states (10 atoms, 108 k-points, 864-point k-mesh for the density of states, spin-polarised): 28 s on 16 vCPUs (AMD EPYC).", "r²SCAN+SOC single point with density of states (10 atoms, 108 k-points, 864-point k-mesh for the density of states): 3.7 min on 16 vCPUs (AMD EPYC).", "Together these used 40 vCPU-hours."]}}